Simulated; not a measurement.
{"title": "Dissociative adsorption, on bare rutile TiO₂(110): N₂H₄ dissociates at a bond to H", "sort": "dissociative adsorption", "process": "Steps of this sort occur in chemical vapour and atomic layer deposition. These molecules and this surface are one of many combinations that were calculated for comparison, and need not be a working process.", "equation": "N₂H₄ → NHNH₂* + H*", "notation": "A star marks what is bound to the surface.", "surface": "bare rutile TiO₂(110)", "molecules": ["N₂H₄, hydrazine"], "series": [{"series": "on several surfaces: N₂H₄ dissociates at a bond to H", "what_changes": "the surface", "here": "bare rutile TiO₂(110)"}, {"series": "on bare rutile TiO₂(110): HY dissociates at a bond to H", "what_changes": "the molecule HY", "here": "N₂H₄"}], "method": {"slab": "The slab was cut from the bulk crystal, with 3 trilayers, of which the lowest is held. Its back has split water, which stands in for the crystal below. The cell has r²SCAN+rVV10's own lattice constants. Binding on this face swings with the number of layers. On the bare slab, split water is bound about 0.1 eV (8%) more strongly than the mean for six and seven layers, and NH₃ within 2% of it. The slab's highest filled level lies in its lower half, about 0.3 eV inside the upper half's gap. For this record DFT relaxed all but the 54 held atoms of the slab's 126 (Ti₃₆H₁₂O₇₈), in a periodic cell of 10.97 by 10.97 Å at 72° (1.15 nm²) that is 25 Å high.", "dft": "Plane-wave PAW DFT in our DFT code, with a cutoff of 540 eV (around which the plane waves fade out), a 2×2 mesh of k-points shifted from Γ by 0.5 and 0.5 of a step, Gaussian smearing of 0.01 eV and a dipole correction. Each gas is one molecule in a box, at the same cutoff. Structures were converged on r²SCAN+rVV10's own forces, to 0.03 eV/Å unless a doubt says otherwise, by our optimiser, in which a learned potential only chooses the next point. Each energy is then a single point with a search for lower electronic states, magnetic ones included. The values in HSE06-D3(BJ), rev-vdW-DF2, RPBE and ωB97M-V are such single points on r²SCAN+rVV10's structures, and not those methods' own minima or saddles. RPBE has no dispersion term, so can put a state that dispersion binds, as it does a large adsorbed molecule, far too high.", "search": "Paths were searched with the potential PET-MAD (PET-MAD-S 1.6, learned from r²SCAN without spin), with D3(BJ) added. From 2 choices of reacting atoms it relaxed 192 poses with the bonds half made, tried to climb from 16 of them to saddles, and drove the bonds from 20 other starts, and found 36 paths, repeats included. The choices were of these sorts: with the molecule's H brought to an O atom bonded to two Ti, and its N to a Ti atom bonded to five O; with the molecule's H brought to an O atom bonded to three Ti, and its N to a Ti atom bonded to five O, across the bond between those. A second learned potential made 135 further searches for saddles and relaxed 200 poses of the adsorbed gas. 4 of the lowest paths were then tried in DFT. The record gives one that runs downhill from the gas if there is one, and otherwise the lowest, preferring those without side reactions. Each saddle has a negative curvature in DFT, and was followed down on both sides. A lower path, or another reaction altogether, may exist. Any barrier between the gas and the path's start wasn't searched for in DFT.", "zero_point_terms": "They are harmonic, from the vibrations of 15 atoms at and around the reacting bonds, with all the others held. Each is for r²SCAN+rVV10's own states, and needn't suit a method whose value is between others.", "warnings": "The optimiser's points go through the program's interface for dynamics, which can warn of a trajectory's energy whenever the search jumps to an unrelated structure. A real change of electronic state at a given structure shows against its single point, and is then listed as a doubt."}, "known_errors": ["This sort of step missed our check against measurements. Against 2 measured activation energies of water's and methanol's sticking on Si(001), with zero-point terms added, r²SCAN+rVV10 was off by 0.45 eV on average (123% of their mean size), and too low in each. On the same structures the error was 0.27 eV (74%) in HSE06-D3(BJ), 0.33 eV (92%) in rev-vdW-DF2, 0.15 eV (40%) in RPBE. An apparent activation energy of sticking is only a rough measure of the saddle's energy from the gas. No precursor was checked.", "In 97 random steps of this kind, searched with one potential, a second search with twice the tries found a path more than 0.1 eV lower, or one with no barrier, in 16, where barriers averaged 0.9 eV. Three slower ones hadn't ended, and neither search can find a mechanism that wasn't among its routes.", "On our structures, mostly of non-metals, VASP's single points repeated 133 of r²SCAN+rVV10's barriers to 0.008 eV on average (1% of their mean size), and 159 reaction energies to 0.012 eV (1%). A finer k-mesh moved such values by under 0.01 eV on average (under 1%), and by 0.17 eV at most.", "Energies are electronic ones, extrapolated to no smearing, with no zero-point, thermal or entropy terms and no spin–orbit coupling. They hold for this slab and coverage, and the slab's size wasn't varied for this case."], "reacting_bonds": {"site_and_mechanism": "with the molecule's H brought to an O atom bonded to two Ti, and its N to a Ti atom bonded to five O", "bonds_to_form": ["H129–O121", "N127–Ti100"], "bonds_to_break": ["H129–N127"]}, "outcome": "One saddle was found on the path.", "values": [{"quantity": "barrier", "definition": "The energy of the saddle less that of the path's start.", "eV": {"r²SCAN+rVV10": 0.61, "HSE06-D3(BJ)": 0.61, "rev-vdW-DF2": 0.59, "RPBE": 0.72, "ωB97M-V": 0.72}, "agreement": "The slab's 4 methods with dispersion span 0.13 eV, or 21% of r²SCAN+rVV10's value.", "zero_point_term_to_add_eV": {"r²SCAN+rVV10": -0.16}}, {"quantity": "saddle's energy from the gas", "definition": "The energy of the saddle less that of the reactants apart. It's negative where the saddle lies below the gas's level.", "eV": {"r²SCAN+rVV10": -1.37, "HSE06-D3(BJ)": -1.31, "rev-vdW-DF2": -1.19, "RPBE": -0.05, "ωB97M-V": -1.24}, "agreement": "The slab's 4 methods with dispersion agree on the sign, and span 0.18 eV, or 13% of r²SCAN+rVV10's value. RPBE, without dispersion, has the same sign as r²SCAN+rVV10.", "zero_point_term_to_add_eV": {"r²SCAN+rVV10": -0.04}}, {"quantity": "reverse barrier", "definition": "The energy of the saddle less that of the path's end.", "eV": {"r²SCAN+rVV10": 0.12, "HSE06-D3(BJ)": 0.17, "rev-vdW-DF2": 0.08, "RPBE": 0.13, "ωB97M-V": 0.27}, "agreement": "The slab's 4 methods with dispersion span 0.19 eV, or 158% of r²SCAN+rVV10's value.", "zero_point_term_to_add_eV": {"r²SCAN+rVV10": -0.07}}, {"quantity": "adsorption energy", "definition": "The energy of the path's start less that of the reactants apart. It's negative where the gas binds, before it reacts. Only places near the reacting sites were searched.", "eV": {"r²SCAN+rVV10": -1.98, "HSE06-D3(BJ)": -1.92, "rev-vdW-DF2": -1.78, "RPBE": -0.77, "ωB97M-V": -1.96}, "agreement": "The slab's 4 methods with dispersion agree on the sign, and span 0.20 eV, or 10% of r²SCAN+rVV10's value. RPBE, without dispersion, has the same sign as r²SCAN+rVV10.", "zero_point_term_to_add_eV": {"r²SCAN+rVV10": 0.12}}, {"quantity": "reaction energy", "definition": "The energy of the path's end less that of the reactants apart. It's negative where the step releases energy. The product is the minimum in which this path ends, and may not be the lowest.", "eV": {"r²SCAN+rVV10": -1.49, "HSE06-D3(BJ)": -1.48, "rev-vdW-DF2": -1.27, "RPBE": -0.18, "ωB97M-V": -1.51}, "agreement": "The slab's 4 methods with dispersion agree on the sign, and span 0.24 eV, or 16% of r²SCAN+rVV10's value. RPBE, without dispersion, has the same sign as r²SCAN+rVV10.", "zero_point_term_to_add_eV": {"r²SCAN+rVV10": 0.04}}], "rate_constants": {"about": "log₁₀ of rates in s⁻¹ over one saddle at one site, by harmonic transition-state theory. Each takes its method's energies, and r²SCAN+rVV10's quantum vibrations of the atoms that the zero-point terms cover, with those under 50 cm⁻¹ raised to that. The spread is that of the methods with dispersion. It isn't the whole error, since tunnelling, other paths, anharmonic motion and the other atoms' entropy are left out. None is given where a barrier is too low for the theory, or from a molecule that the method binds by under 3kT. They haven't been checked against measurements, and aren't rates of growth or etching.", "tables": [{"of": "From the path's start over the saddle. The molecule can desorb instead, so this doesn't rank gases by how readily they react.", "rates": [{"celsius": 100, "log10_per_second": {"r²SCAN+rVV10": 6.3, "HSE06-D3(BJ)": 6.3, "rev-vdW-DF2": 6.5, "RPBE": 4.8, "ωB97M-V": 4.8}, "spread_in_decades": 1.7}, {"celsius": 200, "log10_per_second": {"r²SCAN+rVV10": 7.6, "HSE06-D3(BJ)": 7.6, "rev-vdW-DF2": 7.8, "RPBE": 6.4, "ωB97M-V": 6.4}, "spread_in_decades": 1.4}, {"celsius": 300, "log10_per_second": {"r²SCAN+rVV10": 8.5, "HSE06-D3(BJ)": 8.5, "rev-vdW-DF2": 8.6, "RPBE": 7.5, "ωB97M-V": 7.5}, "spread_in_decades": 1.1}, {"celsius": 400, "log10_per_second": {"r²SCAN+rVV10": 9.1, "HSE06-D3(BJ)": 9.1, "rev-vdW-DF2": 9.2, "RPBE": 8.2, "ωB97M-V": 8.3}, "spread_in_decades": 0.9}]}, {"of": "Backwards from the path's end over the saddle.", "rates": [{"celsius": 100, "log10_per_second": {"r²SCAN+rVV10": 11.7, "HSE06-D3(BJ)": 11.1, "rev-vdW-DF2": null, "RPBE": 11.5, "ωB97M-V": 9.8}}, {"celsius": 200, "log10_per_second": {"r²SCAN+rVV10": 11.8, "HSE06-D3(BJ)": 11.3, "rev-vdW-DF2": null, "RPBE": 11.7, "ωB97M-V": 10.3}}, {"celsius": 300, "log10_per_second": {"r²SCAN+rVV10": 11.9, "HSE06-D3(BJ)": 11.5, "rev-vdW-DF2": null, "RPBE": 11.8, "ωB97M-V": 10.6}}, {"celsius": 400, "log10_per_second": {"r²SCAN+rVV10": 11.9, "HSE06-D3(BJ)": 11.6, "rev-vdW-DF2": null, "RPBE": 11.8, "ωB97M-V": 10.8}}]}]}, "notes": ["A separate search over sites and conformers found no product of this equation alone that lies more than 0.05 eV below this path's."], "states": {"about": "All of these are r²SCAN+rVV10's, unless a key names another method. An atom's number is its place in the cell, and a bonded neighbour is any atom within about 1.3 times the sum of the covalent radii, which at a saddle can be a mere contact. Energies count from the surface before the step, with any arriving gas far away. An imaginary wavenumber is from DFT's curvature along a direction that the optimiser's model gave, so its size is a lower limit. Stiff vibrations are the harmonic ones above 1300 cm⁻¹, of the atoms around the reacting bonds alone. A slab's gap and edges are those of the whole thin slab at its k-points, surface states and underside included, so they aren't the material's own. Those points omit Γ, so they can overstate even the slab's gap, and serve only to compare states. Where a molecule has no bound empty level, its LUMO is a state of its box. The dipole is the whole cell's, and is positive where its positive end is on top.", "in_order": [{"state": "the surface before the step", "is": "a minimum", "bonded_neighbours_Å": {"Ti100": "O88 1.80, O112 1.94, O115 1.94, O111 1.94, O120 1.94", "O121": "Ti108 1.82, Ti103 1.82"}, "bader_charges_e": {"Ti100": 2.33, "O121": -1.04}, "gap_eV": {"r²SCAN+rVV10": 2.38, "HSE06-D3(BJ)": 3.51}, "band_edges_from_the_vacuum_eV": {"r²SCAN+rVV10": {"highest_filled": -7.6, "lowest_empty": -5.22}, "HSE06-D3(BJ)": {"highest_filled": -8.33, "lowest_empty": -4.82}}, "dipole_e_Å": -0.52}, {"state": "the arriving gas", "is": "a molecule of N₂H₄", "lengths_Å": {"H129–N127": 1.02}, "stiff_vibrations_per_cm": [1304, 1337, 1673, 1687, 3441, 3454, 3547, 3553], "bonded_neighbours_Å": {"N127": "H130 1.01, H129 1.02, N128 1.43", "H129": "N127 1.02"}, "bader_charges_e": {"N127": -0.69, "H129": 0.33}, "homo_lumo_gap_eV": {"r²SCAN+rVV10": 5.77, "HSE06-D3(BJ)": 6.32}}, {"state": "the path's start", "is": "a minimum", "energy_eV": -1.98, "lengths_Å": {"H129–O121": 2.3, "N127–Ti100": 2.35, "H129–N127": 1.02}, "stiff_vibrations_per_cm": [1418, 1637, 1652, 3378, 3383, 3492, 3497], "bonded_neighbours_Å": {"Ti100": "O88 1.86, O112 1.90, O111 1.92, O115 1.97, O120 1.98, N127 2.35", "O121": "Ti103 1.84, Ti108 1.84", "N127": "H130 1.02, H129 1.02, N128 1.45, Ti100 2.35", "H129": "N127 1.02"}, "bader_charges_e": {"Ti100": 2.34, "O121": -1.09, "N127": -0.76, "H129": 0.44, "sum over the atoms from the gas": 0.17}, "gap_eV": {"r²SCAN+rVV10": 2.39, "HSE06-D3(BJ)": 3.52}, "dipole_e_Å": 0.25, "other_bonds_since_the_reactants": "Ti101–N128 formed"}, {"state": "the saddle", "is": "a saddle", "energy_eV": -1.37, "lengths_Å": {"H129–O121": 1.13, "N127–Ti100": 2.12, "H129–N127": 1.43}, "angles_deg": {"N127–H129–O121": 167, "H129–N127–Ti100": 93}, "imaginary_wavenumber_per_cm": 570, "stiff_vibrations_per_cm": [1336, 1397, 1483, 1618, 3397, 3459, 3500], "bonded_neighbours_Å": {"Ti100": "O111 1.91, O120 1.94, O112 1.95, O88 1.96, O115 2.02, N127 2.12", "O121": "H129 1.13, Ti108 1.95, Ti103 1.96", "N127": "H130 1.02, N128 1.46, Ti100 2.12", "H129": "O121 1.13"}, "bader_charges_e": {"Ti100": 2.34, "O121": -1.2, "N127": -0.83, "H129": 0.58, "sum over the atoms from the gas": 0.17}, "gap_eV": {"r²SCAN+rVV10": 2.42, "HSE06-D3(BJ)": 3.56}, "dipole_e_Å": 0.06, "other_bonds_since_the_reactants": "Ti101–N128 formed"}, {"state": "the path's end", "is": "a minimum", "energy_eV": -1.49, "lengths_Å": {"H129–O121": 0.97, "N127–Ti100": 2.0, "H129–N127": 2.27}, "stiff_vibrations_per_cm": [1390, 1614, 3387, 3465, 3480, 3592], "bonded_neighbours_Å": {"Ti100": "O111 1.93, O120 1.94, O115 1.98, O112 2.01, O88 2.06, N127 2.00", "O121": "H129 0.97, Ti108 2.01, Ti103 2.02", "N127": "H130 1.02, N128 1.45, Ti100 2.00", "H129": "O121 0.97"}, "bader_charges_e": {"Ti100": 2.32, "O121": -1.23, "N127": -0.81, "H129": 0.6, "sum over the atoms from the gas": 0.2}, "gap_eV": {"r²SCAN+rVV10": 2.14, "HSE06-D3(BJ)": 3.21}, "dipole_e_Å": 0.03, "other_bonds_since_the_reactants": "Ti101–N128 formed"}]}, "structures": {"about": "Positions in Å of the reacting groups and the atoms that hold them, with the vacuum along +z. The slab is periodic in its plane, so two bonded atoms may be printed a cell apart. The minima and saddles are r²SCAN+rVV10's.", "the path's start": "O88 7.13 5.21 12.84; Ti100 7.14 5.27 14.70; Ti101 9.57 6.91 14.70; Ti103 10.28 3.47 14.96; Ti108 7.88 1.75 15.01; O111 5.23 5.32 14.96; O112 7.60 7.11 14.74; O115 9.10 5.07 14.73; O120 6.68 3.36 14.96; O121 9.04 2.69 16.07; N127 7.87 5.54 16.92; N128 8.85 6.62 16.92; H129 8.38 4.66 17.04; H130 7.22 5.66 17.69; H131 9.51 6.49 17.68; H132 8.34 7.50 17.06", "the saddle": "O88 7.12 5.22 12.83; Ti100 7.14 5.19 14.79; Ti101 9.56 6.85 14.73; Ti103 10.36 3.48 14.83; Ti108 7.85 1.69 14.97; O111 5.25 5.31 14.98; O112 7.63 7.07 14.85; O115 9.15 5.04 14.53; O120 6.66 3.31 14.90; O121 8.99 2.83 16.07; N127 8.00 5.09 16.72; N128 9.04 6.10 16.87; H129 8.55 3.78 16.50; H130 7.41 5.11 17.55; H131 9.85 5.68 17.32; H132 8.69 6.87 17.43", "the path's end": "O88 7.13 5.21 12.84; Ti100 7.16 5.18 14.90; Ti101 9.51 6.93 14.73; Ti103 10.36 3.53 14.83; Ti108 7.81 1.64 14.91; O111 5.23 5.30 14.99; O112 7.62 7.13 14.70; O115 9.13 5.06 14.66; O120 6.67 3.31 14.93; O121 9.03 2.70 16.11; N127 7.77 5.49 16.78; N128 8.86 6.45 16.87; H129 8.60 3.38 16.67; H130 7.09 5.70 17.50; H131 9.59 6.07 17.46; H132 8.52 7.32 17.27"}, "run_times": ["search for the step's paths with the learned potential PET-MAD and D3(BJ) (132 atoms): 1,614 s on 16 vCPUs (Intel Xeon).", "first guesses at the step's saddles with the learned potential PET-MAD and D3(BJ) (132 atoms): 314 s on 16 vCPUs (Intel Xeon).", "searches for saddles and their ends with a learned potential, and not DFT, 3 runs (132 atoms): 7 to 34 s each on one shared H100.", "turning groups about their bonds, with no energies: 3 s on 4 vCPUs (AMD EPYC).", "relaxations with a learned potential, and not DFT, 2 runs (132 atoms): 14 to 98 s each on one shared H100.", "checks of the proposed structures with the learned potential PET-MAD and D3(BJ), 2 runs (132 atoms): 26 to 236 s each on 8 vCPUs (Intel Xeon).", "r²SCAN+rVV10 relaxation in our DFT code, with the learned potential PET-MAD choosing the steps, 7 runs (126 to 132 atoms): 88 to 271 s each on 16 vCPUs (AMD EPYC, Intel Xeon).", "r²SCAN+rVV10 single point in our DFT code, with a search for lower electronic states, 10 runs (126 to 132 atoms): 223 to 652 s each on 16 vCPUs (AMD EPYC, AMD EPYC 9755, Intel Xeon, Intel Xeon 6975P-C, Intel Xeon Platinum 8124M).", "r²SCAN+rVV10 relaxation of a molecule in our DFT code, with the learned potential PET-MAD choosing the steps (6 atoms): 19 s on 8 vCPUs (AMD EPYC).", "r²SCAN+rVV10 single point of a molecule in our DFT code, with a search for lower electronic states (6 atoms): 15 s on 8 vCPUs (AMD EPYC).", "r²SCAN+rVV10 search for saddles and their ends in our DFT code, with the learned potential PET-MAD choosing the steps (132 atoms): 1,976 s on 16 vCPUs (Intel Xeon).", "search for the lowest product with the learned potential PET-MAD and D3(BJ) (132 atoms): 498 s on 16 vCPUs (AMD EPYC).", "rev-vdW-DF2 single point of a molecule in our DFT code, with a search for lower electronic states (6 atoms): 17 s on 8 vCPUs (AMD EPYC).", "RPBE single point of a molecule in our DFT code, with a search for lower electronic states (6 atoms): 12 s on 8 vCPUs (AMD EPYC).", "HSE06-D3(BJ) single point of a molecule in our DFT code, with a search for lower electronic states (6 atoms): 21 s on 8 vCPUs (AMD EPYC).", "ωB97M-V single point of a molecule in our DFT code, with a search for lower electronic states (6 atoms): 62 s on 8 vCPUs (AMD EPYC).", "rev-vdW-DF2 single point in our DFT code, with a search for lower electronic states (126 atoms): 138 s on 16 vCPUs (Intel Xeon).", "RPBE single point in our DFT code, with a search for lower electronic states (126 atoms): 111 s on 16 vCPUs (Intel Xeon).", "HSE06-D3(BJ) single point in our DFT code, with a search for lower electronic states (126 atoms): 31 s on one H100.", "ωB97M-V single point in our DFT code, with a search for lower electronic states (126 atoms): 69 s on one H100.", "rev-vdW-DF2 single points on 3 structures in our DFT code, with a search for lower electronic states (132 atoms): 490 s on 16 vCPUs (AMD EPYC 9755).", "RPBE single points on 3 structures in our DFT code, with a search for lower electronic states (132 atoms): 394 s on 16 vCPUs (Intel Xeon 6975P-C).", "HSE06-D3(BJ) single points on 3 structures in our DFT code, with a search for lower electronic states (132 atoms): 94 s on one H100.", "ωB97M-V single points on 3 structures in our DFT code, with a search for lower electronic states (132 atoms): 235 s on one H100.", "r²SCAN+rVV10 force constants by finite differences in our DFT code, 4 runs (126 to 132 atoms): 1,076 to 3,384 s each on 16 vCPUs (AMD EPYC, Intel Xeon, Intel Xeon 6975P-C).", "r²SCAN+rVV10 force constants by finite differences in our DFT code (6 atoms): 100 s on 8 vCPUs (AMD EPYC)."]}